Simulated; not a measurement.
{"formula": "GaPoBr", "space_group": "P2_1/c", "property": "point defect", "of": {"defect": "interstitial H"}, "method": {"name": "r²SCAN+rVV10 supercell at one k-point, searched from several starting structures in PBEsol, corrected for its size, and set against HSE06's band edges", "program": "VASP 6.6.1, with our DFT code for the band edges and the permittivity, and pydefect 0.10.1 for the correction", "known_error": "Hydrogen's levels were 0.07 eV from measured ones on average in eight semiconductors; formation energies were 0.5 eV off for Schottky and Frenkel pairs, nearly all in halides, and a like calculation of neutral oxygen vacancies was 0.8 eV off."}, "notes": ["Charges from +1 to −1 were calculated, in a supercell of 48 atoms whose images lie 11.0 Å apart. There, at one mean-value k-point, away from Γ, VASP relaxed eleven defect structures with PBEsol, and then, with r²SCAN+rVV10, the best at each charge that the defect held. A relaxation stops, often at its first step in the second functional, once it is predicted to gain under 4 meV more in the first or 8 meV in the second, and that gain is counted. One that runs out of steps may have up to 50 meV left. The size correction (after Kumagai and Oba) uses a static permittivity of 6.0 to 12.3 by axis.", "H₂ is taken as no richer than at 1000 K and 1 bar, and all else is at 0 K. Steam and hydrogen's other gaseous compounds are counted only as solids at 0 K, so in a crystal that hydrogen reduces easily the true formation energy is higher.", "Only its likeliest places were calculated, so a lower one may have been missed. Only the nearest neighbours are listed, so longer bonds may be left out.", "The remaining notes are on the crystal's structure and ground state.", "Nearly all the compounds of Po from which the hull is built are copies of like elements' compounds, so a missing competing phase is likelier than usual.", "Without spin–orbit coupling, the gap in r²SCAN+rVV10 of a compound of Pb, Bi or Po can be far wider than the real one, as it is in PbTe and Bi₂Te₃.", "With spin–orbit coupling a gap in r²SCAN+rVV10 is usually too narrow, so it needn't be nearer the real one than the gap without."], "caution": "The crystal's structure or ground state is in some doubt; see the notes after the results.", "structure": {"cell": {"a": 7.424, "b": 7.317, "c": 8.154, "beta": 117.71}, "sites": [["Ga", "4e", 0.0341, 0.1999, 0.3983], ["Po", "4e", 0.2063, 0.6379, 0.9322], ["Br", "4e", 0.3195, 0.1153, 0.0833]], "relaxed_in": "r²SCAN+rVV10", "starting_structure": "a guess, made by putting other elements into another crystal's structure, with its cell estimated from like compounds, by learned potentials and a fit to DFT's volumes"}, "values": {"host_band_gap_eV": 2.19, "stable_charges": [1, -1], "transition_levels": [{"charges": "+1/-1", "above_valence_band_eV": 1.12, "below_conduction_band_eV": 1.07}], "formation_energy_with_fermi_level_at_valence_band_top_eV": {"+1": 0.72, "0": 2.16, "-1": 2.97}, "formation_energy_with_fermi_level_in_mid_gap_eV": 1.82, "growth_for_these_energies": {"favours_the_defect": "most", "chemical_potentials_from_elements_at_0_K_eV": {"H": -0.71}, "in_equilibrium_with": ["H₂ gas at 1000 K and 1 bar"]}, "capture_of_a_carrier": {"charge_before": 0, "captures": "electron", "zero_phonon_line_eV": 1.38, "relaxation_energy_eV": 0.41, "mean_phonon_energy_meV": 36, "huang_rhys_factor": null, "classical_barrier_to_nonradiative_capture_eV": 0.57, "emission_peak_if_radiative_eV": 0.97, "emission_width_at_300_K_eV": 0.37}}, "ground_state": {"method": "r²SCAN+rVV10", "program": "our DFT code", "energy_above_hull_meV_per_atom": 20, "magnetic_order": "none"}, "notes_on_the_results": {"notes": ["Aligned by the mean electrostatic potential, HSE06's valence-band top lies 0.22 eV below r²SCAN+rVV10's, and its conduction-band bottom 0.18 eV above r²SCAN+rVV10's, whose gap is 1.79 eV with the supercell's settings. These values leave out spin–orbit coupling, which narrows the ground state's gap by 0.56 eV. Unless it is said below, a deep level stays put while those edges move, so its depth changes by that edge's shift.", "The level (+1/−1) takes more than one electron at once (negative U), and there the charge 0 lies 0.31 eV higher.", "At a charge of +1, it has 1 Po at 1.78 Å, and one Ga atom has moved 1.3 Å away from it. At a charge of −1, it has 1 Ga at 1.53 Å, and one Ga atom has moved 1.6 Å towards it.", "At a charge of 0 the defect can capture an electron from the conduction-band bottom, which frees 1.38 eV. The atoms then move, by 8.8 amu^½ Å in mass-weighted distance, and give 0.41 eV to phonons, so the emission peaks at 0.97 eV. Of that relaxation, 0.07 eV is the correction for the cell's size, mostly for the ions' polarisation beyond it. The motion and its forces are only those within the cell. By the forces that set off that motion, the phonons' mean energy is 36 meV, and so the Huang–Rhys factor is 11. That makes the band 0.28 eV wide at half its height in the cold, and 0.37 eV at 300 K. The two states' parabolas cross 0.57 eV up, which is the classical barrier to capture without light. Any error in HSE06's gap passes into these energies. This capture is at the level (0/−1), 0.82 eV above the valence-band top and 1.38 eV below the conduction-band bottom. That isn't among the levels above, since the state at a charge of 0 misses being stable by 0.31 eV where it comes nearest. In that state, with one unpaired electron and 66% of the atoms' spin on one Po, it has 1 Ga at 1.52 Å, and one Ga atom has moved 1.5 Å towards it. Stiff modes rule the phonons' mean energy, and far softer ones the atoms' motion, so that Huang–Rhys factor can't be trusted. In our tests in GaN, this method's emission peaks were 0.15 to 0.9 eV too low.", "The remaining notes are on the crystal's structure and ground state.", "The crystal lies 20 meV per atom above another structure of this formula, one built by analogy with a form of GaTeCl, in space group Pnnm."]}, "run_times": {"this_property": ["Our DFT code, r²SCAN single point (12 atoms, 30 k-points): 18 s on 4 vCPUs (Intel Xeon).", "Our DFT code, r²SCAN single point (12 atoms, 5×5×5 k-mesh): 14 s on 16 vCPUs (Intel Xeon).", "Our DFT code, r²SCAN single point with band energies (12 atoms, 30 k-points, bands at 85 k-points): 25 s on 16 vCPUs (Intel Xeon).", "Our DFT code, r²SCAN single point with band energies, 3 runs (12 atoms): from 23 s (30 k-points, bands at 10 k-points) to 44 s (48 k-points, bands at 4 k-points) on 4 vCPUs (Intel Xeon), summing to 1.7 min.", "Our DFT code, HSE06 single point with band energies (12 atoms, 30 k-points, bands at 2 k-points): 3.3 min on 16 vCPUs (Intel Xeon).", "Our DFT code, r²SCAN DFPT Γ-point phonons, permittivity and Born charges with their ground state (12 atoms, 36 k-points, 360-point k-mesh for the field's response in a reduced basis): 26 min on 16 vCPUs (Intel Xeon).", "pydefect, finite-size charge corrections, 21 runs: 2 to 5 s each on 4 vCPUs, summing to 62 s.", "Its runs, timed or not, include those on the perfect crystal, and any on an element, but not those behind its hull of competing phases."]}}